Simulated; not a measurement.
{"subject": "A step of wet etching: the In–O bond of [In(OH)₃–OSi(OH)₃]⁻, attacked in water by HF, with 3 further water molecules", "context": "The cluster is a free molecule that stands for one site of a silicate of In, with no lattice to hold it. A metal starts with at most four neighbours here, fewer than it has in many solids, and so may react far more easily than its film. Its levels include its uptake of water, which is taken to be fast, so they aren't like for like with a nonmetal's. It can take up only the case's own few waters, which it shares with any second metal, so it may still have too few. The etchant is met in dilute HF. Clusters and etchants are crossed systematically, so this needn't be a workable etch, and one step's rate isn't a film's etch rate.", "cluster_smiles": "O[Si](O)(O)[O:2][In-:1]([OH])([OH])[OH]", "etchant_smiles": "[FH:3]", "numbered_atoms": "1 is the centre, 2 leaves it, and 3 or an atom like it attacks. Protons on N, O, S and halogens are free to move, so the names are of the starting forms.", "total_charge": -1, "method": {"search": "A learned potential (OrbMol-v2), with a correction for the solvent that we fitted to DFT, searched at random for the complexes, intermediates and saddles, with protons passing directly or by way of the other molecules. It kept only paths on which the named etchant breaks the named bond, though a water may bind the centre too, and which leave the cluster's other bonds whole. So an attack by another of the molecules, on another bond or on a capping group may be faster. It also left out structures with a further bridge to a metal, which can be much lower. Most of that search ran on a quicker network that we taught to copy the potential, which then refined the lowest. A second search tried more of the waters on each metal, and other ways of sharing them and their protons, at the minima and saddles of the likelier paths, and a third did so again at those that then seemed to decide the barrier. DFT converged those that seemed clearly lower, and ωB97M-V chose among them. B3LYP-D4 binds each of a metal's ligands about 10 kJ/mol more weakly than ωB97M-V. That, and its liking for H₃O⁺, were then allowed for in choosing those forms, the paths and the side wells. All structures are closed shells, so no path by way of radicals, or of the solid's own electrons and holes, was searched.", "structures_and_vibrations": "B3LYP-D4 in PySCF, in a C-PCM continuum of water with SMD's radii (but at least 2 Å for metals), then converged the lowest candidates, followed each saddle downhill to both its ends by relaxations in short steps, and gave the vibrations, by differences of its forces. Its basis is def2-SVP on H to F, and def2-TZVP on heavier atoms without the main groups' f functions, with diffuse functions on N, chalcogens and halogens. Every structure, vibration and energy here is from DFT or beyond. ", "energies": "Final energies are single points by PySCF, in the def2-TZVPD basis with density fitting, in SMD's continuum of water at 25 °C, with SMD18's radii for Br and I and at least 2 Å for each metal. Elements past Kr have def2's scalar-relativistic core potentials, and there is no other relativity, no spin–orbit coupling and no counterpoise correction. The second continuum is C-PCM, with 1.2 times the van der Waals radii (1.32 Å for H, and at least 2.4 Å for metals) and no surface tensions. The values in a vacuum are on the same structures. There most ions with two or more negative charges don't bind their last electrons, which only the basis holds in. CCSD(T) is a composite estimate of its basis limit in a vacuum, with ωB97M-V's solvation energy added: Hartree–Fock in quadruple zeta, MP2's correlation extrapolated from triple and quadruple zeta (both by PySCF), and Psi4's DLPNO-CCSD(T) less its local MP2 in triple zeta, with its normal cut-offs, but for a tight one on pairs and looser ones on triples. The bases are jun-cc-pV(n+d)Z for H, B to F and Al to Cl, cc-pwCVnZ for the d block, and aug-cc-pwCVnZ less its highest diffuse shell for the heavier p block, with core potentials from Cu on. The d block's outer cores and the heavier p block's d shells are correlated, and other cores are frozen. On 14 small reactions of ours, the local approximation was 0.014 eV (0.6% of their mean size) from canonical CCSD(T) on average, and at most 0.04 eV (3%), and bound every complex a little too weakly.", "charges_and_bond_orders": "Charges, Wiberg's bond orders (both in intrinsic atomic orbitals) and frontier levels are ωB97M-V's in SMD. Atoms are numbered by their lines in that point's own structure, and angles are in degrees.", "free_energies": "A free energy adds to each method's energy the zero-point and thermal terms of a rigid rotor and harmonic oscillator, with Grimme's free-rotor entropy for soft modes, at 1 mol/L. Each state is the lowest arrangement that was found for it, with no symmetry number or entropy of conformers, so values are for one bond. Changes of conformer and of hydrogen bonds, the moves of protons away from an intermediate's centre or within the reactants' and products' complexes, and a metal's uptake of water are all taken to be fast.", "barriers_and_rates": "The barrier is the largest rise in free energy along the path, from the separate reactants, their complex, or any intermediate that is reached before that rise's top. B3LYP-D4, with estimated thermal terms, judges which minima off the path are so reached. But where such a minimum seemed deep enough to raise the barrier, and its way in lay within about 30 kJ/mol of that top, ωB97M-V at 25 °C settles it for all methods. Every method's barrier is along the path that is lowest by ωB97M-V, which needn't be its own lowest. Rates are Eyring's, with no tunnelling or recrossing. The continuum is that of pure water at 25 °C at every temperature, which is a rough stand-in for a hot or concentrated bath, and its own entropy is counted in the energy. Bringing molecules together costs a gas's entropy here, so a barrier from the separate reactants probably grows too fast with temperature, by roughly 15 kJ/mol in 100 K, and these rates give no reliable activation energy."}, "known_errors": "These calculations missed their check against measurements, in every method. On 31 measured rates of molecules in water, ωB97M-V's barriers are 13 kJ/mol (17%) off on average, which is over a hundredfold in rate. It orders 49 of 53 clearly different pairs of molecules' rates rightly, but its differences are about as far off as the measured ones are large. Against 19 etch rates of Si, Ge and their compounds, each taken as one site's barrier, it's 27 kJ/mol (30%) off, and orders only 16 of 21 clear pairs rightly, so it doesn't predict selectivities. Its 22 activation energies are 30 kJ/mol (51%) too low on average. No molecule tested an oxidation, fluoride's attack on Si, or any bond of Si or Ge but Si–O, and nothing tested HfO₂, ZrO₂, a low-k film or any III–V compound but AlN. For metals, ωB97M-V's barriers are 15 kJ/mol (29%) too low on average for eight exchanges on dissolved Al and Ga. Against nine etch rates of metals' oxides they are 44 (54%) too low, and order only 8 of 14 clear pairs rightly. In our own tests, three new searches in place of the one, with an earlier and less thorough way of following them up, moved 102 barriers by 4 kJ/mol (6%) on average, 13 of them by over 10, and by at most 26. Converging and vibrating the structures again in a triple-zeta basis on every atom moved 21 smaller cases' barriers by 1.2 kJ/mol (1.4%) on average, and by at most 4. The forces leave out the grid's response. Adding it, on a finer grid, moved 34 structures' free energies by 0.3 kJ/mol on average (0.4% of a typical barrier), and by at most 3.", "separate_reactants": {"about": "The zero of every level is the cluster alone at 1 mol/L, and the etchant together with its waters at 1 mol/L, each in the continuum. Its metal has taken up no more water there, so the other levels include any that it then binds.", "cluster": {"centre": "In6", "centre's_charge": 1.62, "centre's_neighbours": [{"atoms": "In6–O5", "group": "O(Si), which leaves", "length_ang": 2.09, "bond_order": 0.47, "charge": -1.09, "hydrogen_bonds_accepted": 0}, {"atoms": "In6–O7", "group": "OH", "length_ang": 2.064, "bond_order": 0.58, "charge": -1.01, "hydrogen_bonds_accepted": 0, "angle_from_the_leaving_atom": 111}, {"atoms": "In6–O8", "group": "OH", "length_ang": 2.096, "bond_order": 0.5, "charge": -0.96, "hydrogen_bonds_accepted": 1, "angle_from_the_leaving_atom": 98}, {"atoms": "In6–O9", "group": "OH", "length_ang": 2.063, "bond_order": 0.58, "charge": -1.01, "hydrogen_bonds_accepted": 0, "angle_from_the_leaving_atom": 105}], "highest_filled_eV": -10.406, "lowest_empty_eV": 0.214}, "etchant_with_its_waters": {"molecules": "HF + 3 H₂O", "highest_filled_eV": -11.694}}, "mechanism": "binding first: the metal takes a new group, beside its waters or in place of one, and the bond breaks afterwards", "lowest_path_found": [{"point": "the reactants' complex", "molecules": "InSiH₉O₈ + F⁻ + 2 H₂O", "free_energy_at_25_C_kJ_per_mol": {"ωB97M-V": -28.7, "PBE0-D3(BJ)": -26.8, "r²SCAN-D4": -37.3, "LC-ωPBE-D3(BJ)": -25.8, "ωB97M-V in C-PCM": -33.4}, "energy_without_thermal_terms_by_ωB97M-V_kJ_per_mol": -108.1, "centre": "In6", "centre's_charge": 1.59, "centre's_neighbours": [{"atoms": "In6–O5", "group": "O(Si), which leaves", "length_ang": 2.071, "bond_order": 0.48, "charge": -1.08, "hydrogen_bonds_accepted": 0}, {"atoms": "In6–O7", "group": "OH", "length_ang": 2.059, "bond_order": 0.6, "charge": -1.0, "hydrogen_bonds_accepted": 0, "angle_from_the_leaving_atom": 118}, {"atoms": "In6–O8", "group": "OH", "length_ang": 2.08, "bond_order": 0.52, "charge": -0.95, "hydrogen_bonds_accepted": 1, "angle_from_the_leaving_atom": 119}, {"atoms": "In6–O9", "group": "OH₂", "length_ang": 2.278, "bond_order": 0.28, "charge": -0.76, "hydrogen_bonds_accepted": 0, "angle_from_the_leaving_atom": 89}, {"atoms": "In6–O11", "group": "OH₂", "length_ang": 2.303, "bond_order": 0.26, "charge": -0.74, "hydrogen_bonds_accepted": 0, "angle_from_the_leaving_atom": 87}]}, {"point": "saddle 1", "what": "Between the two ends of its descents, In6–F10 forms.", "unstable_mode_per_cm": "95i", "that_mode_mostly_changes": ["In6–F10"], "free_energy_at_25_C_kJ_per_mol": {"ωB97M-V": -16.2, "PBE0-D3(BJ)": -9.1, "r²SCAN-D4": -25.7, "LC-ωPBE-D3(BJ)": -9.3, "ωB97M-V in C-PCM": -19.1}, "energy_without_thermal_terms_by_ωB97M-V_kJ_per_mol": -93.5, "centre": "In6", "centre's_charge": 1.57, "centre's_neighbours": [{"atoms": "In6–O5", "group": "O(Si), which leaves", "length_ang": 2.146, "bond_order": 0.41, "charge": -1.06, "hydrogen_bonds_accepted": 1}, {"atoms": "In6–O7", "group": "OH₂", "length_ang": 2.263, "bond_order": 0.28, "charge": -0.76, "hydrogen_bonds_accepted": 0, "angle_from_the_leaving_atom": 88}, {"atoms": "In6–O8", "group": "OH₂", "length_ang": 2.283, "bond_order": 0.28, "charge": -0.74, "hydrogen_bonds_accepted": 0, "angle_from_the_leaving_atom": 164}, {"atoms": "In6–O9", "group": "OH", "length_ang": 2.068, "bond_order": 0.58, "charge": -1.01, "hydrogen_bonds_accepted": 0, "angle_from_the_leaving_atom": 103}, {"atoms": "In6–F10", "group": "F", "length_ang": 2.776, "bond_order": 0.1, "charge": -0.68, "hydrogen_bonds_accepted": 3, "angle_from_the_leaving_atom": 81}, {"atoms": "In6–O12", "group": "OH", "length_ang": 2.097, "bond_order": 0.51, "charge": -0.95, "hydrogen_bonds_accepted": 1, "angle_from_the_leaving_atom": 93}]}, {"point": "intermediate 1", "what": "an intermediate with the bond whole, and a new group other than water on the metal", "molecules": "InSiH₇O₇F⁻ + 3 H₂O", "free_energy_at_25_C_kJ_per_mol": {"ωB97M-V": -38.4, "PBE0-D3(BJ)": -33.3, "r²SCAN-D4": -46.0, "LC-ωPBE-D3(BJ)": -31.6, "ωB97M-V in C-PCM": -50.5}, "energy_without_thermal_terms_by_ωB97M-V_kJ_per_mol": -119.5, "centre": "In6", "centre's_charge": 1.6, "centre's_neighbours": [{"atoms": "In6–O5", "group": "O(Si), which leaves", "length_ang": 2.114, "bond_order": 0.43, "charge": -1.07, "hydrogen_bonds_accepted": 1}, {"atoms": "In6–O7", "group": "OH", "length_ang": 2.075, "bond_order": 0.55, "charge": -0.94, "hydrogen_bonds_accepted": 1, "angle_from_the_leaving_atom": 119}, {"atoms": "In6–O8", "group": "OH", "length_ang": 2.084, "bond_order": 0.52, "charge": -0.95, "hydrogen_bonds_accepted": 1, "angle_from_the_leaving_atom": 109}, {"atoms": "In6–O9", "group": "OH₂", "length_ang": 2.296, "bond_order": 0.27, "charge": -0.76, "hydrogen_bonds_accepted": 0, "angle_from_the_leaving_atom": 90}, {"atoms": "In6–F10", "group": "F", "length_ang": 2.142, "bond_order": 0.35, "charge": -0.69, "hydrogen_bonds_accepted": 1, "angle_from_the_leaving_atom": 91}]}, {"point": "saddle 2", "what": "Between the two ends of its descents, H19 moves from O9 to O11 and H21 moves from O11 to O5.", "unstable_mode_per_cm": "1156i", "that_mode_mostly_changes": ["O11–H19", "O9–H19", "O11–H21", "O5–H21"], "free_energy_at_25_C_kJ_per_mol": {"ωB97M-V": -7.7, "PBE0-D3(BJ)": -8.3, "r²SCAN-D4": -31.8, "LC-ωPBE-D3(BJ)": -7.0, "ωB97M-V in C-PCM": -25.0}, "energy_without_thermal_terms_by_ωB97M-V_kJ_per_mol": -69.8, "centre": "In6", "centre's_charge": 1.57, "centre's_neighbours": [{"atoms": "In6–O5", "group": "OH(Si), which leaves", "length_ang": 2.328, "bond_order": 0.25, "charge": -0.97, "hydrogen_bonds_accepted": 0}, {"atoms": "In6–O7", "group": "OH", "length_ang": 2.154, "bond_order": 0.42, "charge": -0.9, "hydrogen_bonds_accepted": 2, "angle_from_the_leaving_atom": 84}, {"atoms": "In6–O8", "group": "OH", "length_ang": 2.137, "bond_order": 0.46, "charge": -0.96, "hydrogen_bonds_accepted": 1, "angle_from_the_leaving_atom": 88}, {"atoms": "In6–O9", "group": "OH₂", "length_ang": 2.194, "bond_order": 0.37, "charge": -0.85, "hydrogen_bonds_accepted": 0, "angle_from_the_leaving_atom": 85}, {"atoms": "In6–F10", "group": "F", "length_ang": 2.085, "bond_order": 0.43, "charge": -0.73, "hydrogen_bonds_accepted": 0, "angle_from_the_leaving_atom": 173}, {"atoms": "In6–O13", "group": "OH₂", "length_ang": 2.304, "bond_order": 0.26, "charge": -0.74, "hydrogen_bonds_accepted": 0, "angle_from_the_leaving_atom": 84}], "other_changing_bonds": [{"atoms": "O5–H21", "length_ang": 1.156, "bond_order": 0.47}, {"atoms": "O9–H19", "length_ang": 1.211, "bond_order": 0.42}, {"atoms": "O11–H19", "length_ang": 1.214, "bond_order": 0.42}, {"atoms": "O11–H21", "length_ang": 1.271, "bond_order": 0.37}]}, {"point": "intermediate 2", "what": "an intermediate with the bond whole, and a new group other than water on the metal", "molecules": "InSiH₇O₇F⁻ + 3 H₂O", "free_energy_at_25_C_kJ_per_mol": {"ωB97M-V": -17.4, "PBE0-D3(BJ)": -17.6, "r²SCAN-D4": -28.1, "LC-ωPBE-D3(BJ)": -15.0, "ωB97M-V in C-PCM": -35.9}, "energy_without_thermal_terms_by_ωB97M-V_kJ_per_mol": -91.5, "centre": "In6", "centre's_charge": 1.6, "centre's_neighbours": [{"atoms": "In6–O5", "group": "OH(Si), which leaves", "length_ang": 2.373, "bond_order": 0.21, "charge": -0.89, "hydrogen_bonds_accepted": 0}, {"atoms": "In6–O7", "group": "OH", "length_ang": 2.101, "bond_order": 0.47, "charge": -0.89, "hydrogen_bonds_accepted": 2, "angle_from_the_leaving_atom": 85}, {"atoms": "In6–O8", "group": "OH", "length_ang": 2.088, "bond_order": 0.51, "charge": -0.94, "hydrogen_bonds_accepted": 1, "angle_from_the_leaving_atom": 82}, {"atoms": "In6–O9", "group": "OH", "length_ang": 2.083, "bond_order": 0.53, "charge": -0.96, "hydrogen_bonds_accepted": 1, "angle_from_the_leaving_atom": 82}, {"atoms": "In6–F10", "group": "F", "length_ang": 2.095, "bond_order": 0.42, "charge": -0.74, "hydrogen_bonds_accepted": 0, "angle_from_the_leaving_atom": 179}]}, {"point": "saddle 3", "what": "Between the two ends of its descents, In6–O5 breaks.", "unstable_mode_per_cm": "67i", "that_mode_mostly_changes": ["O5–In6"], "free_energy_at_25_C_kJ_per_mol": {"ωB97M-V": -13.2, "PBE0-D3(BJ)": -6.0, "r²SCAN-D4": -24.2, "LC-ωPBE-D3(BJ)": -5.7, "ωB97M-V in C-PCM": -26.6}, "energy_without_thermal_terms_by_ωB97M-V_kJ_per_mol": -86.6, "centre": "In6", "centre's_charge": 1.56, "centre's_neighbours": [{"atoms": "In6–O5", "group": "OH(Si), which leaves", "length_ang": 2.664, "bond_order": 0.13, "charge": -0.9, "hydrogen_bonds_accepted": 0}, {"atoms": "In6–O8", "group": "OH", "length_ang": 2.122, "bond_order": 0.47, "charge": -0.95, "hydrogen_bonds_accepted": 1, "angle_from_the_leaving_atom": 83}, {"atoms": "In6–O9", "group": "OH", "length_ang": 2.088, "bond_order": 0.55, "charge": -1.02, "hydrogen_bonds_accepted": 0, "angle_from_the_leaving_atom": 166}, {"atoms": "In6–F10", "group": "F", "length_ang": 2.122, "bond_order": 0.37, "charge": -0.69, "hydrogen_bonds_accepted": 1, "angle_from_the_leaving_atom": 83}, {"atoms": "In6–O11", "group": "OH₂", "length_ang": 2.301, "bond_order": 0.26, "charge": -0.74, "hydrogen_bonds_accepted": 0, "angle_from_the_leaving_atom": 69}, {"atoms": "In6–O12", "group": "OH", "length_ang": 2.153, "bond_order": 0.41, "charge": -0.9, "hydrogen_bonds_accepted": 2, "angle_from_the_leaving_atom": 81}]}, {"point": "the products' complex", "molecules": "InH₇O₅F⁻ + SiH₄O₄ + H₂O", "free_energy_at_25_C_kJ_per_mol": {"ωB97M-V": -26.2, "PBE0-D3(BJ)": -18.2, "r²SCAN-D4": -37.1, "LC-ωPBE-D3(BJ)": -19.8, "ωB97M-V in C-PCM": -39.4}, "energy_without_thermal_terms_by_ωB97M-V_kJ_per_mol": -94.1, "centre": "In6", "centre's_charge": 1.57, "centre's_neighbours": [{"atoms": "In6–O5", "group": "OH(Si), which leaves", "length_ang": 3.982, "bond_order": 0, "charge": -0.98, "hydrogen_bonds_accepted": 0}, {"atoms": "In6–O7", "group": "OH", "length_ang": 2.16, "bond_order": 0.41, "charge": -0.89, "hydrogen_bonds_accepted": 2}, {"atoms": "In6–O8", "group": "OH", "length_ang": 2.128, "bond_order": 0.46, "charge": -0.95, "hydrogen_bonds_accepted": 1}, {"atoms": "In6–O9", "group": "OH₂", "length_ang": 2.372, "bond_order": 0.22, "charge": -0.72, "hydrogen_bonds_accepted": 0}, {"atoms": "In6–F10", "group": "F", "length_ang": 2.088, "bond_order": 0.42, "charge": -0.74, "hydrogen_bonds_accepted": 0}, {"atoms": "In6–O11", "group": "OH₂", "length_ang": 2.345, "bond_order": 0.24, "charge": -0.74, "hydrogen_bonds_accepted": 0}, {"atoms": "In6–O13", "group": "OH", "length_ang": 2.118, "bond_order": 0.46, "charge": -0.95, "hydrogen_bonds_accepted": 1}]}], "barrier": {"at_25_C_kJ_per_mol": {"ωB97M-V": 30.7, "PBE0-D3(BJ)": 27.3, "r²SCAN-D4": 21.8, "LC-ωPBE-D3(BJ)": 25.9, "ωB97M-V in C-PCM": 25.5}, "range_over_the_methods_kJ_per_mol": 8.9, "that_range_as_percent_of_ωB97M-V's_barrier": 29, "by_ωB97M-V_it_runs": "from intermediate 1 to saddle 2", "its_parts_by_ωB97M-V_kJ_per_mol": {"energy_in_a_vacuum": 69.4, "the_continuum": -19.7, "zero_point_energy": -22.1, "thermal_enthalpy": -2.8, "minus_T_times_entropy": 5.9}, "the_same_rise_by_the_structures'_B3LYP-D4_kJ_per_mol": 25.3}, "rates": [{"celsius": 25, "barrier_by_ωB97M-V_kJ_per_mol": 30.7, "log10_of_the_rate_per_second_with_1_mol_per_L_of_etchant": {"ωB97M-V": 7.4, "PBE0-D3(BJ)": 8.0, "r²SCAN-D4": 9.0, "LC-ωPBE-D3(BJ)": 8.3, "ωB97M-V in C-PCM": 8.3}}, {"celsius": 80, "barrier_by_ωB97M-V_kJ_per_mol": 31.7, "log10_of_the_rate_per_second_with_1_mol_per_L_of_etchant": {"ωB97M-V": 8.2, "PBE0-D3(BJ)": 8.8, "r²SCAN-D4": 9.6, "LC-ωPBE-D3(BJ)": 9.0, "ωB97M-V in C-PCM": 9.0}}], "another_path": {"mechanism": "binding first: the metal takes a new group, beside its waters or in place of one, and the bond breaks afterwards", "points": ["the reactants' complex", "saddle 1", "intermediate 1", {"point": "saddle 4", "what": "Between the two ends of its descents, In6–O5 breaks, H19 moves from O9 to O11 and H21 moves from O11 to O5.", "unstable_mode_per_cm": "1092i", "that_mode_mostly_changes": ["O5–H21", "O11–H21", "O9–H19", "O11–H19"], "free_energy_at_25_C_kJ_per_mol": {"ωB97M-V": -2.6, "PBE0-D3(BJ)": -2.1, "r²SCAN-D4": -26.0, "LC-ωPBE-D3(BJ)": -0.6, "ωB97M-V in C-PCM": -10.6}, "energy_without_thermal_terms_by_ωB97M-V_kJ_per_mol": -61.3, "centre": "In6", "centre's_charge": 1.56, "centre's_neighbours": [{"atoms": "In6–O5", "group": "OH(Si), which leaves", "length_ang": 2.428, "bond_order": 0.21, "charge": -0.95, "hydrogen_bonds_accepted": 1}, {"atoms": "In6–O8", "group": "OH", "length_ang": 2.123, "bond_order": 0.47, "charge": -0.95, "hydrogen_bonds_accepted": 1, "angle_from_the_leaving_atom": 84}, {"atoms": "In6–O9", "group": "OH", "length_ang": 2.174, "bond_order": 0.39, "charge": -0.87, "hydrogen_bonds_accepted": 1, "angle_from_the_leaving_atom": 84}, {"atoms": "In6–F10", "group": "F", "length_ang": 2.138, "bond_order": 0.35, "charge": -0.7, "hydrogen_bonds_accepted": 1, "angle_from_the_leaving_atom": 83}, {"atoms": "In6–O12", "group": "OH", "length_ang": 2.105, "bond_order": 0.53, "charge": -1.03, "hydrogen_bonds_accepted": 0, "angle_from_the_leaving_atom": 179}, {"atoms": "In6–O13", "group": "OH₂", "length_ang": 2.313, "bond_order": 0.25, "charge": -0.75, "hydrogen_bonds_accepted": 0, "angle_from_the_leaving_atom": 86}], "other_changing_bonds": [{"atoms": "O5–H21", "length_ang": 1.205, "bond_order": 0.42}, {"atoms": "O9–H19", "length_ang": 1.284, "bond_order": 0.36}, {"atoms": "O11–H19", "length_ang": 1.148, "bond_order": 0.49}, {"atoms": "O11–H21", "length_ang": 1.213, "bond_order": 0.42}]}, "the products' complex"], "barrier_at_25_C_kJ_per_mol": {"ωB97M-V": 35.8, "PBE0-D3(BJ)": 31.2, "r²SCAN-D4": 20.0, "LC-ωPBE-D3(BJ)": 31.0, "ωB97M-V in C-PCM": 39.9}}, "net_reaction": {"about": "That bond's reaction with the neutral reagent, between separate molecules in the continuum with no explicit water, each at 1 mol/L but for water, which is pure. Against eight measured equilibria, ωB97M-V's net reactions are 28 kJ/mol (109%) too favourable for the four in which HF replaces a borate's OH, and 6 (47%) off on average for the rest. Against the NBS tables (Wagman et al., J. Phys. Chem. Ref. Data 11, Suppl. 2, 1982), ωB97M-V in SMD hydrates a lone HF 14 kJ/mol (43%) too weakly, and a water 4 kJ/mol (16%) too strongly, which by itself makes the side with HF too high.", "smiles": "F + O[Si](O)(O)[O][In-]([OH])([OH])[OH] >> O[Si](O)(O)O + [OH][In-]([OH])([OH])[F]", "free_energy_at_25_C_kJ_per_mol": {"ωB97M-V": -29.1, "PBE0-D3(BJ)": -26.5, "r²SCAN-D4": -28.4, "LC-ωPBE-D3(BJ)": -30.5, "CCSD(T)": -24.5, "ωB97M-V in C-PCM": -27.0}, "energy_without_thermal_terms_by_ωB97M-V_kJ_per_mol": -12.7}, "starts_in_the_search": 10955, "series": ["[M(OH)₃–OSi(OH)₃]⁻, in which what changes is the element M", "[In(OH)₃–OSi(OH)₃]⁻ with each etchant"], "structures_ang": {"the separate cluster": ["O 1.597 2.347 1.459", "Si 1.015 1.554 0.130", "O -0.502 2.087 -0.221", "O 2.081 2.113 -1.004", "O 1.033 -0.043 0.291", "In -0.517 -1.424 0.043", "O -0.209 -2.607 -1.619", "O -2.069 -0.060 -0.303", "O -0.639 -2.397 1.858", "H 1.148 2.174 2.299", "H -1.187 1.357 -0.302", "H 1.945 1.813 -1.915", "H 0.020 -3.505 -1.333", "H -2.497 -0.241 -1.154", "H -1.220 -3.168 1.772"], "the reactants' complex": ["O 2.412 -1.186 -1.351", "Si 1.898 0.232 -0.698", "O 3.037 1.379 -1.024", "O 1.949 0.136 0.957", "O 0.444 0.649 -1.232", "In -1.501 0.300 -0.609", "O -3.034 0.990 -1.797", "O -1.820 -0.644 1.217", "O -1.414 -1.734 -1.631", "F 0.618 -2.988 -0.893", "O -1.437 2.366 0.407", "O 0.588 2.208 2.125", "O 0.469 -2.021 1.590", "H 1.761 -1.938 -1.244", "H 3.043 1.764 -1.912", "H 1.470 -0.668 1.310", "H -3.252 0.314 -2.456", "H -1.935 0.028 1.907", "H -0.602 -2.283 -1.336", "H -2.195 -2.279 -1.447", "H -2.246 2.574 0.901", "H -0.692 2.374 1.079", "H 1.170 2.983 2.139", "H 1.136 1.476 1.745", "H 0.536 -2.490 0.721", "H -0.404 -1.543 1.529"], "saddle 1": ["O -0.763 -3.633 1.380", "Si -0.697 -2.265 0.463", "O 0.538 -2.583 -0.579", "O -2.133 -2.108 -0.331", "O -0.399 -0.922 1.315", "In -0.513 1.039 0.451", "O 1.745 1.143 0.551", "O -0.223 2.865 -0.888", "O -1.023 2.243 2.053", "F 1.038 -0.196 -1.492", "O 0.377 1.644 -3.162", "O -2.119 0.510 -0.790", "O 1.943 -0.643 2.579", "H -1.484 -3.705 2.022", "H 0.836 -1.743 -1.024", "H -2.271 -1.154 -0.607", "H 2.021 0.548 1.299", "H -0.014 2.532 -1.812", "H -1.098 1.696 2.849", "H 0.632 0.846 -2.615", "H 0.537 3.406 -0.620", "H 1.852 0.602 -0.276", "H -1.944 0.786 -1.703", "H 2.516 -1.405 2.405", "H 1.057 -0.884 2.190", "H -0.412 1.380 -3.658"], "intermediate 1": ["O 0.970 0.682 -3.602", "Si 1.185 0.851 -1.974", "O 2.609 0.101 -1.620", "O 1.287 2.480 -1.767", "O -0.014 0.231 -1.088", "In -0.654 0.843 0.831", "O -2.648 1.335 1.126", "O 0.882 0.508 2.200", "O -1.302 -1.304 1.317", "F -0.060 2.864 0.441", "O 0.415 -2.414 -0.469", "O -3.908 -0.936 0.579", "O 2.529 -1.083 0.848", "H 1.147 -0.190 -3.984", "H 2.666 -0.319 -0.726", "H 0.818 2.787 -0.948", "H 1.964 -0.481 1.422", "H 1.337 1.343 2.384", "H -0.764 -1.902 0.736", "H 1.238 -2.231 0.032", "H 0.233 -1.534 -0.879", "H -2.849 2.188 0.712", "H -4.568 -1.121 1.263", "H -3.589 -0.005 0.759", "H 3.326 -1.285 1.361", "H -2.249 -1.407 1.046"], "saddle 2": ["O 1.831 0.653 -3.015", "Si 1.573 0.542 -1.399", "O 2.800 -0.395 -0.852", "O 1.566 2.043 -0.739", "O 0.146 -0.154 -0.997", "In -0.262 -0.503 1.268", "O 0.117 1.611 1.427", "O 1.757 -1.182 1.437", "O -0.964 -2.486 0.644", "F -0.877 -0.751 3.245", "O -0.731 -2.272 -1.748", "O -2.166 2.693 0.712", "O -2.430 0.031 0.700", "H 1.298 1.284 -3.521", "H 2.550 -0.766 0.055", "H 1.062 2.042 0.131", "H -2.683 -0.346 -0.158", "H 2.185 -0.760 2.197", "H -0.858 -2.504 -0.563", "H -0.032 -2.851 -2.087", "H -0.217 -1.143 -1.473", "H -1.245 2.417 1.007", "H 0.489 1.834 2.293", "H -2.045 3.108 -0.156", "H -2.492 1.022 0.596", "H -0.373 -3.168 0.997"], "intermediate 2": ["O 0.748 1.260 -3.361", "Si 0.934 1.168 -1.734", "O 2.301 0.301 -1.578", "O 0.995 2.631 -1.032", "O -0.349 0.415 -1.013", "In -1.335 0.722 1.123", "O 0.223 -0.506 1.814", "O -0.887 2.725 0.734", "O -2.927 -0.266 0.214", "F -2.228 1.026 2.994", "O -1.495 -1.906 -1.370", "O 0.140 -2.915 0.623", "O 2.735 -0.302 0.985", "H 0.029 1.811 -3.704", "H 2.536 0.039 -0.643", "H 0.298 2.778 -0.305", "H 3.128 -1.177 1.119", "H -0.727 3.200 1.563", "H -2.177 -1.464 -0.794", "H -0.928 -2.396 -0.727", "H -0.669 -0.492 -1.314", "H 0.175 -0.590 2.778", "H 0.191 -2.036 1.093", "H 1.042 -3.082 0.309", "H 1.799 -0.377 1.336", "H -3.551 -0.568 0.891"], "saddle 3": ["O 1.811 -1.923 -1.295", "Si 0.206 -2.023 -1.031", "O -0.127 -3.626 -1.006", "O -0.716 -1.282 -2.152", "O -0.141 -1.248 0.388", "In 0.641 1.298 0.356", "O -2.791 2.072 -0.843", "O 2.418 0.464 -0.451", "O 0.845 3.354 0.655", "F 1.270 0.861 2.334", "O -1.454 1.110 1.287", "O -0.384 1.233 -1.537", "O 1.149 -1.711 2.666", "H 2.169 -1.020 -0.990", "H -1.054 -3.905 -0.994", "H -0.665 -0.277 -2.039", "H 0.304 -1.566 1.224", "H 3.096 0.432 0.240", "H -1.924 1.796 -1.266", "H -2.104 1.458 0.616", "H 0.565 3.820 -0.147", "H -1.603 0.148 1.305", "H -3.462 1.483 -1.219", "H 0.133 1.710 -2.203", "H 0.576 -1.937 3.413", "H 1.242 -0.720 2.690"], "the products' complex": ["O 0.884 2.950 -0.519", "Si 2.181 1.967 -0.361", "O 3.550 2.846 -0.605", "O 2.229 0.826 -1.532", "O 2.230 1.304 1.133", "In -1.275 -0.294 0.124", "O 0.098 -0.684 -1.498", "O -1.386 1.830 0.036", "O -2.867 -0.319 1.883", "F -2.980 -0.654 -1.025", "O -1.348 -2.592 0.586", "O 0.709 -3.209 -1.029", "O 0.195 -0.211 1.647", "H -0.026 2.540 -0.311", "H 3.718 3.594 -0.014", "H 1.416 0.224 -1.564", "H 0.485 -1.105 1.878", "H -2.060 2.100 -0.605", "H -0.607 -2.996 0.055", "H -2.163 -2.999 0.252", "H 1.449 0.693 1.370", "H -0.366 -0.608 -2.345", "H 1.567 -3.250 -0.581", "H 0.585 -2.245 -1.286", "H -2.530 0.151 2.664", "H -3.689 0.141 1.647"], "saddle 4": ["O 2.311 1.712 -0.305", "Si 2.123 0.145 -0.715", "O 2.828 -0.012 -2.189", "O 2.868 -0.902 0.311", "O 0.517 -0.175 -0.707", "In -0.654 0.193 1.388", "O -1.100 1.340 -2.263", "O 0.374 2.051 1.383", "O -1.629 -1.685 0.893", "F 1.054 -0.808 2.197", "O -0.506 -2.305 -1.154", "O -1.694 0.505 3.191", "O -2.314 1.172 0.109", "H 1.586 1.990 0.354", "H 3.015 -0.905 -2.514", "H 2.315 -1.011 1.129", "H -3.094 0.598 0.035", "H -0.245 2.760 1.156", "H -1.079 -2.144 -0.172", "H 0.115 -3.037 -1.015", "H 0.099 -1.264 -1.015", "H -0.698 2.208 -2.423", "H -2.311 -0.227 3.336", "H -0.401 0.811 -1.798", "H -1.988 1.312 -0.824", "H -1.491 -2.324 1.609"]}, "run_times": ["search by a learned potential (OrbMol-v2) plus a model of solvation (26 atoms): 700 s on 32 vCPUs (AMD EPYC).", "convergence of saddles, with the descents to their ends, by B3LYP-D4 in C-PCM water, in PySCF, 7 runs (26 atoms): 348 to 945 s each on 8 vCPUs (AMD EPYC, Intel Xeon).", "relaxation of the lowest candidates by B3LYP-D4 in C-PCM water, in PySCF, 6 runs (15 to 26 atoms): 193 to 634 s each on 8 vCPUs (AMD EPYC, Intel Xeon).", "search by a learned potential (OrbMol-v2) plus a model of solvation, 5 runs (11 to 26 atoms): 125 to 2,360 s each on 16 vCPUs (AMD EPYC, Intel Xeon).", "vibrations by B3LYP-D4 in C-PCM water, in PySCF, 10 runs (26 atoms): 484 to 1,148 s each on 32 vCPUs (AMD EPYC, Intel Xeon).", "def2-TZVPD single points in PySCF, in four functionals in SMD water, and in ωB97M-V also in C-PCM and a vacuum, 12 runs (26 atoms): 517 to 883 s each on 8 vCPUs (AMD EPYC, Intel Xeon).", "vibrations by B3LYP-D4 in C-PCM water, in PySCF (15 atoms): 254 s on 16 vCPUs (AMD EPYC).", "relaxation of the lowest candidates by B3LYP-D4 in C-PCM water, in PySCF, 8 runs (2 to 11 atoms): 12 to 167 s each on 4 vCPUs (AMD EPYC, Intel Xeon).", "vibrations by B3LYP-D4 in C-PCM water, in PySCF, 5 runs (2 to 11 atoms): 7 to 113 s each on 4 vCPUs (AMD EPYC, Intel Xeon).", "def2-TZVPD single points in PySCF, in four functionals in SMD water, and in ωB97M-V also in C-PCM and a vacuum, 6 runs (2 to 15 atoms): 11 to 323 s each on 4 vCPUs (AMD EPYC, Intel Xeon).", "search by a learned potential (OrbMol-v2) plus a model of solvation, 3 runs (2 to 9 atoms): 11 to 211 s each on 4 vCPUs (AMD EPYC, Intel Xeon)."]}